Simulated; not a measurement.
{"formula": "Nb5Rh4Pt", "space_group": "P4/mmm", "property": "orbital make-up of the electronic states", "method": {"name": "r²SCAN, with Löwdin's projections of the states", "program": "our DFT code", "known_error": "In our tests on 61 crystals, our DFT code and VASP agreed within 0.05 eV on a centre and 1 point on a share nine times in ten, but another choice of orbitals often changes a share by 10 to 60% of itself, and typically moves a centre by 0.1 eV, or by 0.3 for an early metal's d and 0.7 for a metal's p."}, "notes": ["Our DFT code projects the states on free atoms' orbitals, made orthogonal by Löwdin's method, and our own script averages over energy, so counts and shares are approximate.", "A shell's centre is the mean energy of the middle 80% of its filled states, over all its element's atoms, and its marks are the means around their 10% and 90% points. Its count includes its share of the bonds, so a formally empty shell has one too.", "Energies are from the Fermi level, and states are counted down to −12 eV, or −17 for Nb 4d. A shell may have gaps between its marks, so its centre is a mean and needn't be a level. Weight in a distant band can pull a mark far out, and the centre too.", "Densities of states are of both spins, and are converged to about 5%, except beside narrow peaks and in dips. Those at the Fermi level are averaged over about 0.1 eV, so beside a steep edge they take in its tail.", "The rest of the states lies in shells that aren't named, such as most elements' outer s, or in no orbital, as between the atoms. Most metals' empty p shells aren't projected on, so their neighbours' counts and shares take in part of that weight.", "These states are calculated without spin–orbit coupling, which would split Pt 5d."], "values": {"filled_shells": {"Nb 4d": {"electrons_per_atom": 4.1, "centre_eV": -2.46, "lower_mark_eV": -5.0, "upper_mark_eV": -0.4}, "Rh 4d": {"electrons_per_atom": 8.2, "centre_eV": -2.98, "lower_mark_eV": -4.7, "upper_mark_eV": -1.1}, "Pt 5d": {"electrons_per_atom": 8.8, "centre_eV": -4.11, "lower_mark_eV": -5.7, "upper_mark_eV": -2.0}}, "states_at_the_fermi_level_per_eV_per_atom": 0.8, "mean_states_per_eV_per_atom_in_ranges_from_the_fermi_level": {"−1.5 to 0 eV": 1.01, "−0.3 to 0 eV": 0.81, "0 to 0.3 eV": 0.75, "0 to 1.5 eV": 0.7}, "shares_at_the_fermi_level_percent": {"Nb 4d": 63, "Rh 4d": 21, "Pt 5d": 3, "the rest": 12}, "states_at_the_fermi_level_per_eV_per_atom_of_its_element": {"Nb 4d": 1.0, "Rh 4d": 0.43, "Pt 5d": 0.26}}, "structure": {"cell": {"a": 2.838, "c": 19.538}, "sites": [["Nb", "1a", 0, 0, 0], ["Nb", "2g", 0, 0, 0.1978], ["Nb", "2g", 0, 0, 0.3952], ["Rh", "2h", 0.5, 0.5, 0.0986], ["Rh", "2h", 0.5, 0.5, 0.2969], ["Pt", "1d", 0.5, 0.5, 0.5]], "relaxed_in": "r²SCAN", "starting_structure": "a calculated one from the Alexandria database"}, "ground_state": {"method": "r²SCAN", "program": "our DFT code", "energy_above_hull_meV_per_atom": 12, "magnetic_order": "none"}, "notes_on_the_results": {"notes": ["Within 1.5 eV of the Fermi level the density of states, per eV and atom and averaged over about 0.1 eV, is highest (1.34) at −0.85 eV. Within 1.5 eV of the Fermi level it is lowest (0.56) at +0.90 eV."]}, "run_times": {"this_property": ["Our DFT code, r²SCAN single point with density of states (10 atoms, 432 k-points, 2,116-point k-mesh for the density of states): 25 s on 16 vCPUs (AMD EPYC)."]}}